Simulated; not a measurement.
{"title": "Selective deposition: binding and first reactions of butanal on bare Ru(0001)", "notation": "A star marks what is bound to the surface.", "series": [{"series": "Selective deposition: butanal on each surface", "what_changes": "the surface"}, {"series": "Selective deposition: each inhibitor on bare Ru(0001)", "what_changes": "the inhibitor"}], "method": {"slab": "The slab was cut from the bulk crystal, with 4 atomic layers. The lowest 2 are held at the bulk's places. For this record DFT relaxed all but the 32 held atoms of the slab's 64 (Ru₆₄), in a periodic cell of 10.79 by 10.79 Å at 120° (1.01 nm²) that is 27.5 Å high.", "dft": "Plane-wave PAW DFT, with a cutoff of 540 eV (around which the plane waves fade out), a 3×3 mesh of k-points shifted from Γ by 0.5 and 0.5 of a step, Gaussian smearing of 0.2 eV and a dipole correction. Each gas is one molecule in a box, at the same cutoff. Structures were converged on r²SCAN+rVV10's own forces, to 0.03 eV/Å unless a doubt says otherwise, by our optimiser, in which a learned potential only chooses the next point. Each energy is then a single point with a search for lower electronic states, magnetic ones included. The values in optB88-vdW, rev-vdW-DF2 and RPBE are such single points on r²SCAN+rVV10's structures, and not those methods' own minima or saddles. RPBE has no dispersion term, so can put a state that dispersion binds, as it does a large adsorbed molecule, far too high.", "search_for_poses": "Poses of the whole molecule were proposed by the learned potential PET-MAD-S 1.6.0 and another learned potential, from 240 starts and by brief heating. DFT relaxed 6 of the lowest. The bound state is the lowest that stayed whole, of those and of the reactions' own starts, and a lower one may exist.", "search_for_reactions": "The sorts of reaction were chosen by rule, from the molecule's groups and the face's sites. Each was searched with the potential PET-MAD (PET-MAD-S 1.6, learned from r²SCAN without spin), with D3(BJ) added, from many docked starts at a few sites of each kind and from the lowest poses, by climbing from half-made bonds and by driving them. DFT followed the likeliest paths of the likeliest sorts, going by their tops and by how firmly their products are held. A product is its own path's, and a lower one may lie at another site. A saddle has a negative curvature in DFT, and was followed down on both sides. No barrier was searched for between the gas, the bound state and a path's own start. A lower path, or another reaction altogether, may exist.", "warnings": "The optimiser's points go through the program's interface for dynamics, which can warn of a trajectory's energy whenever the search jumps to an unrelated structure. A real change of electronic state at a given structure shows against its single point, and is then listed as a doubt.", "states": "All of these are r²SCAN+rVV10's, unless a key names another method. An atom's number is its place in the cell, and a bonded neighbour is any atom within about 1.3 times the sum of the covalent radii, which at a saddle can be a mere contact. Energies count from the surface before the step, with any arriving gas far away. An imaginary wavenumber is from DFT's curvature along a direction that the optimiser's model gave, so its size is a lower limit. Where a molecule has no bound empty level, its LUMO is a state of its box. A d band's centre is taken from 10 eV below the Fermi level to 5 eV above. The dipole is the whole cell's, and is positive where its positive end is on top. Lists of vibrations hold the other atoms still, and so can give a smaller imaginary one. Positions are those of the molecule and the atoms that hold it, with the vacuum along +z."}, "known_errors": ["This method's transition states missed our check against measurements: r²SCAN+rVV10 put 18 of 19, mostly of small molecules on silicon and metals, lower against the gas than experiments do, and was off by 0.38 eV on average (76% of their mean size, or 3.7 decades in a rate at 250 °C), and rev-vdW-DF2 by 0.30 eV (59%). A second check judged r²SCAN+rVV10's mean errors by pass marks that we fixed beforehand. Its measurements are mostly of small molecules, and its desorptions mostly of weakly bound ones, near 200 K. The 55 free-energy barriers to desorption from metals were 22% off, mostly too high, which passes, but is no better than guessing one value for all (rev-vdW-DF2 was 30% off, mostly too low, and misses). Without Au and Ag r²SCAN+rVV10's error is 32%, which would miss. The 31 on bare oxides and graphite were 18% off, which passes (rev-vdW-DF2 was 29% off, and misses). The 20 prefactors of desorption were 1.5 decades off, mostly too high, which only just passes, but is no better than guessing one value for all. The 16 free-energy barriers to a first reaction on metals were 26% off, mostly too low, which misses (rev-vdW-DF2 was 26% off, mostly too low, and misses). The 14 free-energy barriers to a layer's decomposition on metals were 51% off, mostly too high, which misses, and is no better than guessing one value for all (rev-vdW-DF2 was 50% off, and misses). The worst was four times too high, in a perfect layer that left its fragments no free site, and 3 more layers gave no value. The 10 chances that a precursor reacts at a collision were 4.2 decades off, too high in 8, which misses, and is no better than guessing one value for all (rev-vdW-DF2 was 4.0 decades off, too high in 8, and misses). About half of those references are our estimates from the dose that saturates a face, whereas the calculation is for its best site. The 12 chances that H₂ or CH₄ reacts at a collision with a metal were 1.6 decades off, too high in 12, which passes (rev-vdW-DF2 was 1.0 decades off, too high in 10, and passes). The 43 full layers' densities were 27% off, which misses. On metals the outcome was right for 42 of 43 molecules that react on heating, and 18 of 27 that leave whole, which misses. Another 5 of its slowest cases hadn't ended. No rate was checked for a precursor of Mo, Ru or Hf, on a native oxide, or for any precursor on a layer.", "In r²SCAN+rVV10, 39 bound states moved by 0.02 eV on average (1% of the binding), and by 0.2 eV at most. The tops of 34 fastest reactions moved by 0.11 eV (11% of the barrier): four were lower by 0.1 to 0.5 eV, and three were higher, the worst by 0.8 and 1.2 eV. Once a slower reaction's top fell by 0.5 eV, which made it the fastest. Both searches share their potentials and their rules for sites, so they can miss the same path.", "Outside the rates, energies are electronic ones, extrapolated to no smearing, with no zero-point, thermal or entropy terms and no spin–orbit coupling. They hold for this slab and coverage, and the slab's size wasn't varied for this case.", "The face is one ideal slab, without steps, defects or impurities other than any that its description names, and it carries one such molecule in each cell.", "These are calculated steps on ideal slabs, and no forecast of whether or where a film grows, even where the methods agree. A rule that we built on such steps called 22 of 50 published cases of selective deposition rightly (44%), where always saying “no selectivity” gets 25."], "binding": {"value": {"quantity": "adsorption energy, which is negative where it binds. With its sign turned it's the barrier to desorption, if none lies in the way of adsorption", "eV": {"r²SCAN+rVV10": -1.67, "optB88-vdW": -1.28, "rev-vdW-DF2": -1.35, "RPBE": 0.0}, "agreement": "The slab's 3 methods with dispersion agree on the sign, and span 0.39 eV, or 23% of r²SCAN+rVV10's value."}, "relaxed_poses_above_the_lowest_in_r²SCAN+rVV10_eV": "0.00, 0.02, 0.08, 0.09, 0.52, 0.52. These are the relaxations' own energies, before any search for a lower magnetic state.", "held_by": "2 bonds between its C and the face's Ru, 2 bonds between its O and the face's Ru and 1 bond between its H and the face's Ru", "shortest_distances_Å": {"its C to the face's Ru": 2.16, "its O to the face's Ru": 2.12, "its H to the face's Ru": 1.82}, "its_most_stretched_bond": "C–O, by 12%", "states": {"the surface alone": {"bonded_neighbours_Å": {"Ru49": "9 Ru at 2.57 to 2.70", "Ru61": "9 Ru at 2.57 to 2.70"}, "bader_charges_e": {"Ru49": -0.06, "Ru61": -0.06}, "work_function_eV": 5.15, "d_band_centres_from_the_fermi_level_eV": {"Ru49": -1.65, "Ru61": -1.65}, "dipole_e_Å": 0.02}, "the free molecule": {"bonded_neighbours_Å": {"C68": "H77 1.11, O69 1.20, C67 1.50", "O69": "C68 1.20"}, "bader_charges_e": {"C68": 1.07, "O69": -1.17}, "homo_lumo_gap_eV": {"r²SCAN+rVV10": 4.53}}, "the bound molecule": {"bonded_neighbours_Å": {"Ru49": "C68 2.16, O69 2.29, 9 Ru at 2.62 to 2.77", "Ru61": "O69 2.12, 9 Ru at 2.58 to 2.74", "C68": "H77 1.21, O69 1.35, C67 1.52, Ru49 2.16, Ru50 2.27", "O69": "C68 1.35, Ru61 2.12, Ru49 2.29"}, "bader_charges_e": {"Ru49": 0.14, "Ru61": 0.17, "C68": 0.41, "O69": -1.06, "sum over the atoms from the gas": -0.56}, "work_function_eV": 4.36, "dipole_e_Å": 0.45}}, "vibrations": {"method": "r²SCAN+rVV10, harmonic, with imaginary wavenumbers written as negative", "moving_atoms": "C4H8O", "zero_point_energy_less_the_reactants_eV": -0.05, "wavenumbers_per_cm": [3102, 3090, 3042, 3020, 3017, 2981, 2641, 1894, 1490, 1488, 1483, 1448, 1401, 1395, 1359, 1292, 1282, 1239, 1121, 1116, 1075, 1054, 1018, 964, 919, 879, 737, 526, 449, 385, 334, 251, 227, 185, 136, 121, 104, 72, 39]}, "positions_Å": "Ru49 1.34 0.83 12.40; Ru50 0.00 3.14 12.35; Ru61 -1.36 0.76 12.33; C65 3.35 3.28 16.43; C66 2.39 3.17 15.26; C67 1.47 1.97 15.33; C68 0.54 1.84 14.13; O69 -0.19 0.71 14.10; H70 4.01 4.14 16.31; H71 3.97 2.38 16.50; H72 2.81 3.39 17.37; H73 1.81 4.10 15.14; H74 3.04 3.08 14.34; H75 0.85 2.03 16.23; H76 2.05 1.05 15.40; H77 -0.15 2.83 14.14"}, "reactions": [{"sort": "scission of one of its C–H bonds", "equation": "butanal → C₄H₇O* + H*, by C–H scission", "reacting_bonds": {"where_the_path's_search_began": "at a C bonded to two C and two H, over one Ru atom", "bonds_to_break": ["C67–H76"], "pairs_that_the_search_drew_together": ["H76–Ru49", "C67–Ru49"]}, "outcome": "One saddle was found on the path. The product has a lower form, which a learned potential found and DFT relaxed, and the way to it wasn't calculated. The reaction energy is that form's.", "values": [{"quantity": "barrier, from the bound molecule to the highest saddle", "eV": {"r²SCAN+rVV10": 0.11, "optB88-vdW": 0.22, "rev-vdW-DF2": 0.15, "RPBE": 0.32}, "agreement": "The slab's 3 methods with dispersion span 0.11 eV, or 100% of r²SCAN+rVV10's value."}, {"quantity": "energy of the highest saddle, from the reactants apart", "eV": {"r²SCAN+rVV10": -1.56, "optB88-vdW": -1.06, "rev-vdW-DF2": -1.21, "RPBE": 0.32}, "agreement": "The slab's 3 methods with dispersion agree on the sign, and span 0.50 eV, or 32% of r²SCAN+rVV10's value. RPBE, without dispersion, has the opposite sign to r²SCAN+rVV10."}, {"quantity": "reaction energy with all the products on the surface, from the reactants apart", "eV": {"r²SCAN+rVV10": -2.26, "optB88-vdW": -1.74, "rev-vdW-DF2": -1.88, "RPBE": -0.3}, "agreement": "The slab's 3 methods with dispersion agree on the sign, and span 0.52 eV, or 23% of r²SCAN+rVV10's value. RPBE, without dispersion, has the same sign as r²SCAN+rVV10."}], "notes": ["In the potential, 3 of the 31 paths that were found reached the product with no saddle."], "states": [{"state": "the path's start", "is": "a minimum", "energy_eV": -1.65, "lengths_Å": {"C67–H76": 1.2, "H76–Ru49": 1.83, "C67–Ru49": 2.39}, "bonded_neighbours_Å": {"Ru49": "H76 1.83, C68 2.24, C67 2.39, 9 Ru at 2.66 to 2.77", "C67": "H75 1.09, H76 1.20, C68 1.49, C66 1.52, Ru49 2.39", "H76": "C67 1.20, Ru49 1.83"}, "bader_charges_e": {"Ru49": 0.07, "C67": -0.04, "H76": -0.03, "sum over the atoms from the gas": -0.53}, "work_function_eV": 4.34, "dipole_e_Å": 0.46, "other_bonds_since_the_reactants": "Ru49–C68, Ru50–C68, Ru50–H77, Ru61–C68 and Ru61–O69 formed"}, {"state": "the saddle", "is": "a saddle", "energy_eV": -1.56, "lengths_Å": {"C67–H76": 1.49, "H76–Ru49": 1.69, "C67–Ru49": 2.28}, "imaginary_wavenumber_per_cm": 839, "bonded_neighbours_Å": {"Ru49": "H76 1.69, C68 2.25, C67 2.28, 9 Ru at 2.66 to 2.77", "C67": "H75 1.09, C68 1.46, C66 1.51, Ru49 2.28", "H76": "Ru49 1.69"}, "bader_charges_e": {"Ru49": 0.09, "C67": -0.08, "H76": -0.06, "sum over the atoms from the gas": -0.56}, "work_function_eV": 4.34, "dipole_e_Å": 0.46, "other_bonds_since_the_reactants": "Ru49–C68, Ru50–C68, Ru50–H77, Ru61–C68 and Ru61–O69 formed"}, {"state": "the path's end", "is": "a minimum", "energy_eV": -2.04, "lengths_Å": {"C67–H76": 2.37, "H76–Ru49": 1.81, "C67–Ru49": 2.23}, "bonded_neighbours_Å": {"Ru49": "H76 1.81, C67 2.23, C68 2.37, 9 Ru at 2.68 to 2.78", "C67": "H75 1.09, C68 1.42, C66 1.51, Ru49 2.23", "H76": "Ru49 1.81, Ru52 1.84, Ru53 1.90"}, "bader_charges_e": {"Ru49": 0.17, "C67": -0.1, "H76": -0.25, "sum over the atoms from the gas": -0.79}, "work_function_eV": 4.48, "dipole_e_Å": 0.38, "other_bonds_since_the_reactants": "Ru49–C68, Ru50–C68, Ru50–H77, Ru52–H76, Ru53–H76, Ru61–C68 and Ru61–O69 formed"}, {"state": "the settled product", "bonded_neighbours_Å": {"Ru49": "C67 2.20, C68 2.22, 9 Ru at 2.60 to 2.75", "C67": "H75 1.12, C68 1.43, C66 1.51, Ru49 2.20, Ru52 2.53", "H76": "Ru51 1.89, Ru56 1.89, Ru52 1.89"}, "bader_charges_e": {"Ru49": 0.09, "C67": -0.19, "H76": -0.29}, "work_function_eV": 4.38, "dipole_e_Å": 0.44}], "vibrations_at_its_top": {"method": "r²SCAN+rVV10, harmonic, with imaginary wavenumbers written as negative", "moving_atoms": "C4H8ORu", "zero_point_energy_less_the_reactants_eV": -0.19, "wavenumbers_per_cm": [3107, 3073, 3053, 3007, 2901, 2841, 2236, 1797, 1474, 1454, 1433, 1397, 1367, 1332, 1273, 1236, 1182, 1130, 1117, 1091, 1077, 1037, 998, 896, 768, 589, 515, 489, 445, 402, 325, 294, 225, 183, 173, 159, 136, 122, 112, 81, 52, -841]}, "positions_Å": {"the saddle": "Ru49 1.38 0.80 12.44; Ru50 0.01 3.14 12.34; Ru61 -1.37 0.78 12.32; C65 3.71 1.36 15.67; C66 2.38 2.00 15.34; C67 1.38 1.05 14.71; C68 0.14 1.59 14.15; O69 -1.00 0.95 14.31; H70 4.38 2.07 16.15; H71 4.22 1.01 14.76; H72 3.59 0.49 16.32; H73 1.92 2.40 16.25; H74 2.53 2.87 14.68; H75 1.17 0.16 15.31; H76 2.23 0.25 13.80; H77 0.08 2.75 14.24", "the settled product": "Ru49 1.40 0.78 12.34; Ru51 -1.34 5.43 12.33; Ru52 2.66 -1.55 12.36; Ru56 5.42 -1.56 12.32; Ru61 -1.33 0.73 12.34; Ru64 -0.07 -1.54 12.32; C65 3.47 -0.20 16.29; C66 3.07 0.59 15.05; C67 1.95 -0.07 14.29; C68 0.62 0.43 14.38; O69 -0.47 -0.32 14.10; H70 4.27 0.30 16.83; H71 3.82 -1.20 16.01; H72 2.61 -0.32 16.96; H73 2.77 1.62 15.30; H74 3.99 0.70 14.44; H75 1.98 -1.20 14.32; H76 4.05 -2.34 13.37; H77 0.42 1.33 14.97"}}], "rates": {"about": "Rates are by transition-state theory, from each named method's energies on r²SCAN+rVV10's structures, with a value for each temperature. The spread is the range of the methods' logarithms. rev-vdW-DF2 and optB88-vdW are close kin, so their agreement shows little. Gases are ideal, with their translation, rigid rotation, symmetry number and spin. Calculated vibrations are r²SCAN+rVV10's harmonic ones, of the whole molecule and of the surface's light atoms that it engages. A small imaginary one counts as real, and any under 50 cm⁻¹ is raised to that. Every site is taken to cover 0.2 nm², to match the calculated one, to ignore its neighbours and to trap each molecule that strikes it while it's empty. Desorption follows from that by detailed balance. “At once” marks a constant over kT/h, about 10¹³ s⁻¹, where this theory fails and no spread is given. A reaction's rate is how fast an unreacted site is converted for good, if that were its only reaction. A product can fall back until its by-product leaves, or until a further step uses it up, which is assumed to take a second. Only the time that a site spends unreacted is counted, so a rate can exceed that step's. An H atom that splits off an arriving molecule on a metal is assumed not to return. The rate includes the wait for a molecule, so it can't exceed the collisions, and methods that all reach that limit may still differ on the barrier. Tunnelling, other conformers and a weakly bound molecule's free gliding are left out, so the spread isn't the whole error. These are single steps on an ideal face, and not rates of growth.", "celsius": [150, 250, 350, 450], "gas_pressure_Pa": 10, "log10_collisions_with_a_site_per_second": [4.5, 4.4, 4.4, 4.4], "the_whole_molecule": {"vibrations": "calculated", "entropy_of_adsorption_J_per_mol_K_at_250_C_and_1_bar": -193, "desorption": {"log10_prefactor_per_second_at_250_C": 18.3, "arrhenius_activation_energy_eV_at_250_C": {"r²SCAN+rVV10": 1.67, "rev-vdW-DF2": 1.35, "optB88-vdW": 1.28}, "log10_rate_constant_per_second": {"r²SCAN+rVV10": [-1.5, 2.3, 4.8, 6.7], "rev-vdW-DF2": [2.2, 5.3, 7.4, 8.8], "optB88-vdW": [3.1, 6.0, 8.0, 9.3], "spread": [4.6, 3.7, 3.2, 2.6]}}, "log10_share_of_sites_taken_if_it_did_not_react": {"r²SCAN+rVV10": [0.0, 0.0, -0.6, -2.3], "rev-vdW-DF2": [0.0, -0.9, -3.0, -4.5], "optB88-vdW": [0.0, -1.6, -3.6, -5.0], "spread": [0.0, 1.6, 3.0, 2.7]}}, "reactions": [{"equation": "butanal → C₄H₇O* + H*, by C–H scission", "note": "By r²SCAN+rVV10 at 450 °C its H could return within a second, so its rate holds only if that H is carried off.", "vibrations": "calculated", "over_its_transition_state_from_the_bound_molecule": {"log10_prefactor_per_second_at_250_C": 13.0, "arrhenius_activation_energy_eV_at_250_C": {"rev-vdW-DF2": 0.04, "optB88-vdW": 0.11}, "log10_rate_constant_per_second": {"r²SCAN+rVV10": ["at once", 13.0, 13.0, 13.0], "rev-vdW-DF2": [12.5, 12.6, 12.7, 12.7], "optB88-vdW": [11.7, 11.9, 12.1, 12.2], "spread": [null, 1.1, 0.9, 0.8]}}, "log10_reverse_rate_constant_per_second": {"r²SCAN+rVV10": [5.0, 6.6, 7.7, 8.5], "rev-vdW-DF2": [5.4, 6.9, 7.9, 8.7], "optB88-vdW": [5.3, 6.9, 7.9, 8.6], "spread": [0.4, 0.3, 0.2, 0.2]}, "log10_chance_that_a_colliding_molecule_reacts_before_it_leaves": {"r²SCAN+rVV10": [0.0, 0.0, 0.0, 0.0], "rev-vdW-DF2": [0.0, 0.0, 0.0, 0.0], "optB88-vdW": [0.0, 0.0, 0.0, 0.0], "spread": [0.0, 0.0, 0.0, 0.0]}, "log10_rate_per_site_per_second": {"r²SCAN+rVV10": [4.5, 4.4, 4.4, 4.4], "rev-vdW-DF2": [4.5, 4.4, 4.4, 4.4], "optB88-vdW": [4.5, 4.4, 4.4, 4.4], "spread": [0.0, 0.0, 0.0, 0.0]}}]}, "run_times": ["placing of the adsorbate's starts, by geometry alone: 3 s on 4 vCPUs (AMD EPYC).", "relaxations with a learned potential, and not DFT, 2 runs (77 atoms): 2 to 26 s each on one shared H100.", "anneals by molecular dynamics, and relaxations with a learned potential, and not DFT, 2 runs (77 atoms): 40 to 60 s each on one shared H100.", "search for poses with the learned potential PET-MAD-S 1.6.0 and D3 (77 atoms): 688 s on 16 vCPUs (AMD EPYC).", "r²SCAN+rVV10 relaxation, with the learned potential PET-MAD choosing the steps, 8 runs (64 to 77 atoms): 103 to 232 s each on 16 vCPUs (AMD EPYC).", "r²SCAN+rVV10 single point, with a search for lower electronic states, 6 runs (64 to 77 atoms): 598 to 915 s each on 16 vCPUs (AMD EPYC).", "r²SCAN+rVV10 relaxation of a molecule in the DFT code, with the learned potential PET-MAD choosing the steps (13 atoms): 31 s on 8 vCPUs (AMD EPYC).", "r²SCAN+rVV10 single point of a molecule in the DFT code, with a search for lower electronic states (13 atoms): 35 s on 8 vCPUs (AMD EPYC).", "search for the step's paths with the learned potential PET-MAD and D3(BJ) (77 atoms): 2,479 s on 16 vCPUs (AMD EPYC).", "r²SCAN+rVV10 search for saddles and their ends in the DFT code, with the learned potential PET-MAD choosing the steps (77 atoms): 3,115 s on 16 vCPUs (AMD EPYC).", "rev-vdW-DF2 single point, with a search for lower electronic states, 3 runs (64 to 77 atoms): 224 to 297 s each on 16 vCPUs (AMD EPYC).", "optB88-vdW single point, with a search for lower electronic states, 3 runs (64 to 77 atoms): 247 to 323 s each on 16 vCPUs (AMD EPYC).", "RPBE single point, with a search for lower electronic states, 3 runs (64 to 77 atoms): 226 to 447 s each on 16 vCPUs (AMD EPYC, Intel Xeon).", "rev-vdW-DF2 single point of a molecule in the DFT code, with a search for lower electronic states (13 atoms): 27 s on 8 vCPUs (AMD EPYC).", "optB88-vdW single point of a molecule in the DFT code, with a search for lower electronic states (13 atoms): 20 s on 8 vCPUs (AMD EPYC).", "RPBE single point of a molecule in the DFT code, with a search for lower electronic states (13 atoms): 12 s on 8 vCPUs (AMD EPYC).", "rev-vdW-DF2 single points on 3 structures in the DFT code, with a search for lower electronic states (77 atoms): 809 s on 16 vCPUs (AMD EPYC).", "optB88-vdW single points on 3 structures in the DFT code, with a search for lower electronic states (77 atoms): 1,099 s on 16 vCPUs (AMD EPYC).", "RPBE single points on 3 structures in the DFT code, with a search for lower electronic states (77 atoms): 774 s on 16 vCPUs (AMD EPYC).", "r²SCAN+rVV10 force constants by finite differences in the DFT code, 4 runs (64 to 77 atoms): 490 to 3,333 s each on 16 vCPUs (AMD EPYC, Intel Xeon).", "r²SCAN+rVV10 force constants by finite differences in the DFT code (13 atoms): 413 s on 8 vCPUs (AMD EPYC)."]}